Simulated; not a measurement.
{"material": "amorphous Si₇₅Zr₁₇B₈ oxide", "nominal_atomic_percent": {"B": 2.7, "O": 66.22, "Si": 25.34, "Zr": 5.74}, "how_its_cells_were_made": "The learned potential PET-MAD-S 1.6 cooled 6 melts of about 99 atoms (starting temperature 4400 to 4500 K) at 120 K/ps, with its pressure corrected to DFT's, to 45% of their starting temperature, and then to 300 K in a few ps. VASP, in r²SCAN+rVV10 without spin, then relaxed each glass's atoms and volume at 0 K. Springs kept the hot anions from pairing. So fast a quench leaves more disorder than a real glass has, and the composition may really crystallise or unmix.", "cell": "Number 2 of 6. One cell's values scatter about the glass's.", "atoms_in_the_cell": {"B": 4, "O": 66, "Si": 25, "Zr": 5}, "structure": {"method": "A learned potential's quench, last relaxed in r²SCAN+rVV10 by our DFT code.", "cubic_cell_side_angstrom": 11.311, "positions_angstrom": {"B": [[3.24, 6.58, 0.75], [0.52, 3.01, 0.18], [4.98, 6.51, 4.72], [3.71, 2.95, 6.26]], "O": [[3.18, 10.7, 0.26], [6.03, 2.63, 4.14], [4.1, 1.51, 2.53], [3.98, 9.2, 9.31], [5.76, 8.31, 1.29], [8.24, 1.25, 2.8], [2.14, 7.36, 0.98], [7.3, 11.03, 6.49], [10.46, 2.82, 0.17], [3.48, 3.14, 4.9], [3.23, 9.64, 3.93], [5.78, 10.01, 4.73], [5.29, 5.17, 4.76], [6.23, 8.62, 6.99], [3.46, 6.01, 10.85], [9.87, 10.89, 0.87], [8.46, 4.63, 0.43], [10.06, 9.65, 9.88], [2.36, 7.59, 7.27], [11.16, 8.68, 1.27], [6.65, 5.77, 1.87], [6.24, 1.53, 8.91], [9.86, 10.98, 6.04], [1.06, 4.2, 11.05], [1.13, 7.28, 3.96], [3.3, 0.47, 9.29], [7.82, 8.92, 2.62], [6.01, 5.15, 10.73], [0.05, 6.74, 10.8], [11.25, 6.18, 1.95], [10.74, 1.74, 3.78], [4.11, 7.08, 5.58], [5.57, 7.27, 3.73], [0.87, 10.89, 2.2], [1.38, 2.03, 0.59], [4.14, 3.77, 9.59], [8.85, 3.64, 3.93], [0.5, 5.94, 6.52], [8.74, 1.37, 7.9], [2.93, 2.43, 7.19], [10.05, 9.93, 3.37], [8.68, 1.87, 5.44], [10.96, 5.14, 4.24], [10.21, 4.69, 9.69], [9.72, 7.38, 3.78], [1.3, 5.65, 8.87], [6.42, 3.14, 1.16], [1.47, 9.71, 9.93], [7.83, 9.4, 0.07], [8.27, 2.9, 9.89], [8.27, 0.32, 10.22], [0.71, 9.4, 5.68], [0.21, 10.64, 7.96], [5.03, 3.21, 6.62], [7.25, 4.12, 6.05], [0.87, 0.73, 5.82], [9.86, 4.17, 6.42], [0.05, 7.99, 8.33], [0.8, 3.3, 5.51], [4.77, 6.28, 8.64], [8.2, 8.95, 5.17], [4.09, 6.37, 1.8], [6.31, 10.98, 1.64], [4.05, 0.63, 5.02], [1.94, 1.64, 3.64], [3.7, 9.66, 6.4]], "Si": [[6.89, 9.48, 1.41], [6.86, 4.66, 0.71], [10.81, 10.11, 1.94], [4.22, 10.31, 5.02], [3.53, 1.77, 4.04], [8.65, 3.62, 5.55], [0.13, 9.46, 9.05], [5.84, 3.78, 5.28], [0.73, 1.88, 4.73], [1.04, 6.83, 7.79], [3.01, 10.32, 9.97], [5.56, 6.94, 2.15], [4.6, 5.3, 9.92], [11.09, 6.56, 3.5], [6.87, 9.56, 5.86], [9.18, 2.05, 3.75], [0.13, 10.71, 6.36], [9.03, 10.38, 10.89], [7.81, 1.51, 9.24], [0.53, 7.28, 0.92], [9.35, 3.76, 10.71], [11.26, 4.66, 5.73], [0.34, 5.32, 10.11], [8.64, 0.56, 6.54], [8.94, 8.79, 3.74]], "Zr": [[6.29, 1.58, 2.34], [4.43, 8.04, 7.72], [2.3, 8.31, 5.17], [2.34, 0.61, 1.51], [4.3, 2.06, 8.67]]}}, "density": {"method": "The volume that VASP's r²SCAN+rVV10 gave after the learned potential's quench.", "known_error": "It was 4% from the measured density (root mean square) in 45 oxide glasses and dense films.", "g_per_cm3": 2.59}, "thermal_conductivity": {"method": "Calculated by the harmonic theory of Allen and Feldman, in r²SCAN+rVV10 without spin, by our plane-wave PAW DFT code. That relaxed the cell's atoms again at its volume, to 0.003 eV/Å, and found its force constants by perturbation theory, at 500 eV and Γ. They were interpolated to 4×4×4 wavevectors, with the long-ranged forces of the Born charges. A mode's diffusivity sums its couplings to the others by the heat flux, and we gave that sum's delta function a Gaussian's standard deviation of 1.5 meV, which is four spacings of the lower half of the modes. The modes have Bose–Einstein statistics, and the structure is frozen at every temperature. Anharmonicity, the long free paths of sound waves, any electrons' heat and a film's interfaces are left out.", "known_error": "It usually reads low, and it failed its check on films. For about 55 bulk oxide glasses at room temperature, it gave a median 0.8 of the measured value, and 0.65 to 1.1 for eight in ten. About a quarter of those were measured as diffusivities, which we multiplied by our own heat capacities. For 19 oxide and nitride films the median was 0.8 too, but that range was 0.5 to 1.6, and it predicted the changes between one laboratory's films no better than assuming none. In–Zn and In–Ga–Zn oxides read 0.45 to 0.75, and no oxide of Hf or Zr could be checked. Other temperatures are nearly unchecked, and the cold values can be much lower still, as Si₃N₄'s was at 100 K.", "at_300_k_w_per_m_k": 0.748, "along_x_y_and_z_at_300_k_w_per_m_k": [0.82, 0.776, 0.65], "by_temperature_w_per_m_k": {"100 K": 0.411, "150 K": 0.546, "200 K": 0.636, "250 K": 0.7, "300 K": 0.748, "400 K": 0.817, "500 K": 0.861, "600 K": 0.891}}, "dielectric_response": {"method": "Perturbation theory in r²SCAN+rVV10 by our DFT code, on a shifted 2×2×2 mesh, with the ions' part from the harmonic modes at Γ. One soft mode can dominate that part in a cell.", "known_error": "These weren't themselves checked against measurements. In 356 oxide cells both constants were a median 2% above those of a method in VASP, whose static constant erred by about 25% against measured oxides. That one was 1.6 to 1.8 times too high for five of nine films with much La or Zr, and only 0.4 to 0.6 of the four highest measured constants, those of Nb₂O₅, SrTa₂O₆, LaLuO₃ and a bismuth borate.", "electronic_dielectric_constant": 2.42, "static_dielectric_constant": 4.95, "mean_born_charges_e": {"B": 2.28, "O": -1.74, "Si": 3.35, "Zr": 4.34}}, "run_times": ["r²SCAN+rVV10 relaxation, perturbation theory with a field and Allen–Feldman sums in our DFT code (100 atoms): 585 s on 16 vCPUs (AMD EPYC)."]}